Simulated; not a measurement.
{"formula": "SrLaAl4", "space_group": "F-43m", "property": "orbital make-up of the electronic states", "method": {"name": "r²SCAN, with Löwdin's projections of the states", "program": "our DFT code", "known_error": "In our tests on 61 crystals, our DFT code and VASP agreed within 0.05 eV on a centre and 1 point on a share nine times in ten, but another choice of orbitals often changes a share by 10 to 60% of itself, and typically moves a centre by 0.1 eV, or by 0.3 for an early metal's d and 0.7 for a metal's p."}, "notes": ["Our DFT code projects the states on free atoms' orbitals, made orthogonal by Löwdin's method, and our own script averages over energy, so counts and shares are approximate.", "A shell's centre is the mean energy of the middle 80% of its filled states, over all its element's atoms, and its marks are the means around their 10% and 90% points. Its count includes its share of the bonds, so a formally empty shell has one too.", "Energies are from the Fermi level, and states are counted down to −12 eV, or −17 for La 5d and Al 3p. A shell may have gaps between its marks, so its centre is a mean and needn't be a level. Weight in a distant band can pull a mark far out, and the centre too.", "Densities of states are of both spins, and are converged to about 5%, except beside narrow peaks and in dips. Those at the Fermi level are averaged over about 0.1 eV, so beside a steep edge they take in its tail.", "The rest of the states lies in shells that aren't named, such as most elements' outer s, or in no orbital, as between the atoms. Most metals' empty p shells aren't projected on, so their neighbours' counts and shares take in part of that weight.", "The empty d shell of Sr is projected on for the shares, and not for the counts.", "The d shells of Sr and La are wide enough to take in part of the neighbours' states, so their weight in the filled states and at the Fermi level can be too high.", "The f shell of La is empty in the free atom, so its count is mixed in from other states, and its weight in the filled states and at the Fermi level depends much on the projection."], "values": {"filled_shells": {"La 5d": {"electrons_per_atom": 2.5, "centre_eV": -2.0, "lower_mark_eV": -5.2, "upper_mark_eV": -0.4}, "La 4f": {"electrons_per_atom": 0.2, "centre_eV": -1.33, "lower_mark_eV": -3.8, "upper_mark_eV": -0.2}, "Al 3p": {"electrons_per_atom": 2.2, "centre_eV": -2.66, "lower_mark_eV": -6.5, "upper_mark_eV": -0.6}}, "states_at_the_fermi_level_per_eV_per_atom": 0.52, "mean_states_per_eV_per_atom_in_ranges_from_the_fermi_level": {"−1.5 to 0 eV": 0.48, "−0.3 to 0 eV": 0.39, "0 to 0.3 eV": 0.78, "0 to 1.5 eV": 0.55}, "shares_at_the_fermi_level_percent": {"Al 3p": 44, "La 5d": 26, "Sr 4d": 16, "La 4f": 3, "the rest": 11}, "states_at_the_fermi_level_per_eV_per_atom_of_its_element": {"Sr 4d": 0.49, "La 5d": 0.82, "La 4f": 0.1, "Al 3p": 0.35}}, "structure": {"cell": {"a": 8.184}, "sites": [["Sr", "4a", 0, 0, 0], ["La", "4c", 0.25, 0.25, 0.25], ["Al", "16e", 0.6245, 0.6245, 0.6245]], "relaxed_in": "r²SCAN", "starting_structure": "a calculated one, made by putting other elements into a structure from the Materials Project or the Crystallography Open Database and relaxing it with the learned potential PET-OMat"}, "ground_state": {"method": "r²SCAN", "program": "our DFT code", "energy_above_hull_meV_per_atom": 19, "magnetic_order": "none"}, "notes_on_the_results": {"notes": ["Within 1.5 eV of the Fermi level the density of states, per eV and atom and averaged over about 0.1 eV, is highest (0.92) at +1.30 eV. Within 1.5 eV of the Fermi level it is lowest (0.19) at +0.45 eV."]}, "run_times": {"this_property": ["Our DFT code, r²SCAN single point with density of states, 2 runs (6 atoms, 8×8×8 k-mesh, 14×14×14 k-mesh for the density of states): 21 to 22 s each on 4 vCPUs (AMD EPYC).", "Of these, the runs added for the analysis of the shells (methods run: r²SCAN) used 84 vCPU-seconds.", "Of these, the runs added for the analysis of the Fermi level (methods run: r²SCAN) used 88 vCPU-seconds.", "A calculation may also rest on runs that weren't added for it."]}}